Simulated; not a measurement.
{"formula": "ZnGaON", "space_group": "Pca2_1", "property": "effective masses", "method": {"name": "r²SCAN without spin–orbit coupling or phonons, as the bare bands' conductivity masses, averaged over each edge's carriers at 300 K", "program": "The DFT code and BoltzTraP2 26.3.1", "known_error": "In our tests against HSE06 with spin–orbit coupling, r²SCAN's mean masses were 8% off for the electrons of 12 semiconductors and 13% off for the holes of nine, which were mostly too light."}, "notes": ["A carrier's mass is the harmonic mean over directions.", "The distance to the next band is the least at one k-point, among the states within 0.1 eV of the edge.", "The remaining notes are on the crystal's structure and ground state.", "The gap of an oxide of Zn, Cd, In or tetravalent Sn in r²SCAN is often half the real one."], "structure": {"cell": {"a": 5.561, "b": 6.41, "c": 5.206}, "sites": [["Zn", "4a", 0.0793, 0.1336, 0], ["Ga", "4a", 0.0875, 0.6168, 0.0008], ["O", "4a", 0.0736, 0.1325, 0.3904], ["N", "4a", 0.0905, 0.6184, 0.3695]], "relaxed_in": "r²SCAN", "starting_structure": "a calculated one from the Open Quantum Materials Database"}, "values": {"electron_mass_mₑ": 0.2, "electron_masses_by_direction_mₑ": {"along c": 0.19, "along a": 0.2, "along b": 0.21}, "electron_density_of_states_mass_mₑ": 0.19, "effective_density_of_conduction_states_at_300_K_per_cm3": 2.1e+18, "conduction_bottom_at": "Γ", "distance_to_the_next_conduction_band_eV": 3.49, "hole_mass_mₑ": 1.4, "hole_masses_by_direction_mₑ": {"along c": 1.0, "along a": 1.1, "along b": 3.3}, "hole_density_of_states_mass_mₑ": 2.4, "effective_density_of_valence_states_at_300_K_per_cm3": 9.4e+19, "valence_top_at": "Γ", "distance_to_the_next_valence_band_eV": 0.0}, "ground_state": {"method": "r²SCAN", "program": "dft", "energy_above_hull_meV_per_atom": 10, "magnetic_order": "none"}, "notes_on_the_results": {"notes": ["Two bands meet at the valence top.", "The remaining notes are on the crystal's structure and ground state.", "The crystal lies 10 meV per atom above another structure of this formula, one from our own calculations in space group P3m1."]}, "run_times": {"this_property": ["r²SCAN single point with band energies (16 atoms, 48 k-points, bands at 63 k-points): 24 s on 4 vCPUs (AMD EPYC).", "r²SCAN single point with band energies, 5 runs (16 atoms, 48 k-points): from 18 s (bands at 189 k-points) to 47 s (bands at 320 k-points) on 16 vCPUs, summing to 2.4 min.", "BoltzTraP2, band interpolation and Boltzmann transport (16 atoms, 5 bands, 536 irreducible k-points): 23 s on 4 vCPUs (AMD EPYC).", "Together these used 42 vCPU-minutes."]}}